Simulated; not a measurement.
{"material": "amorphous SiO₂/largely crystalline HfO₂ with an oxide layer of 50% Ag and 50% Dy", "family": "dipole layers between amorphous silica and largely crystalline hafnia", "design": {"dopant": "Ag", "codopant": "Dy", "share": 50}, "added_cations_1e14_per_cm2": {"Ag": 3.63, "Dy": 3.63}, "method": "Learned potentials made this structure. NEP89 quenched the two films, and PET-MAD relaxed them, and then, with every mass set to 25 u, melted the middle of the stack at 5000 K, held it at 3200 K for 4.5 ps, cooled it to 1400 K in 9 ps and then to 100 K, and relaxed it. r²SCAN in our DFT code at 500 eV (PAW, Γ point, dipole correction) then relaxed it for up to 12 steps, towards 0.12 eV/Å. Atoms tagged 0 stayed where the potentials put them, and those tagged 2 moved as one body. The undoped stacks' and crystalline oxides' values were calculated beforehand in our DFT code, with the same PAW files. A threshold shift is the vacuum step of a blank, which is the same stack with a layer of HfO₂, less this stack's. The learned potential is poor for open 4f shells, so it melted Y in place of Dy, and only the DFT relaxation tells the two apart. There Dy is trivalent, with its 4f electrons held in the core, so their levels are left out of the gap.", "check_against_measurements": "This method missed its check: for six elements, differences between mean shifts were 0.32 V off, where 0.25 was allowed and predicting no change gives 0.44. That supports a large change's direction, and not its size. The other quantities are unchecked. No measured shift was compared for Ag. Measured with Dy alone, in other stacks: about −0.25 V from a 1 nm cap, of which an unknown share reached the interface (Van Elshocht et al., Journal of Vacuum Science and Technology B 27, 209, 2009).", "limits": "There is no silicon channel, gate metal or fixed charge, and the layer was put at the interface by hand. The potentials have no explicit long-range electrostatics. PET-MAD's energies favour large dipoles more than r²SCAN's do, so it probably exaggerates differences between layers. The slab's free faces can set its gap. The melt's height is fixed by an assumed volume for each oxide, which the added thickness mostly repeats.", "note": "This is one small glass. Its step scatters from glass to glass by 0.6 to 1.2 V, depending on the layer, so only the mean of many is a prediction. A state's shares are as our DFT code divides it among the atoms, and another division would give other shares.", "caution": "Some of these results are doubtful; see the notes after them.", "zero_of_the_shifts": "The blank only adds HfO₂ to HfO₂, which should shift nothing, yet its vacuum step lies 0.26 ± 0.05 V from that of the stack with no layer, for an unknown cause. So the zero of these shifts is unsure by about that much, and those from the blank were mostly more negative than the measured ones.", "threshold_shift_of_all_cells_V": {"mean": -0.834, "standard_error": 0.084, "cells": 120, "mean_from_the_stack_with_no_layer": -0.566}, "r2SCAN": {"vacuum_step_hafnia_less_silica_eV": 0.406, "slab_gap_eV": 2.877, "highest_filled_state_shares": {"O": 0.46, "Si": 0.0, "Hf": 0.03, "Ag": 0.5, "Dy": 0.0}, "lowest_empty_state_shares": {"O": 0.57, "Si": 0.17, "Hf": 0.03, "Ag": 0.2, "Dy": 0.02}, "threshold_shift_V": -1.998, "largest_force_left_eV_per_angstrom": 0.104, "dopants": {"Ag": {"effective_coordination_number": 3.98, "oxygen_bond_angstrom": 2.39, "share_of_its_oxygens_on_Si": 0.53, "share_of_its_oxygens_on_Hf": 0.65}, "Dy": {"effective_coordination_number": 4.9, "oxygen_bond_angstrom": 2.239, "share_of_its_oxygens_on_Si": 0.37, "share_of_its_oxygens_on_Hf": 0.79}}, "Si_O_Si_bridges": 39, "oxygens_on_one_Si": 17, "O_O_bonds": 0}, "structure_from_the_learned_potentials": {"cell_angstrom": [10.5, 10.5, 29.0], "elements": "O O O Si O O Si O O Si Si Si O O Si Si O Si O Si O Si Si Si O O Si O Si O O O Si Si O O Si O O Si O O Si O O O O O O O O O O Si O Si Si O O Si O O O O O O O O Si O O O O O O O Hf Hf Hf Hf Hf Hf O Hf O Hf O O O O Hf O Hf O O O Hf O O Hf O O O O O O Hf Hf O O O O Hf Hf O O O O O O O O O O Hf O O O O O Hf Hf Hf Hf O Hf O Hf O O O O O Hf O Ag Dy Ag Ag O O O Dy O Dy O Dy Ag O O", "tags": "1001000010000011101111011111001000101000010000101111001100011000011101012112222121111112122211222211221111112121212121112122212122112222121212211111111111111111", "positions_angstrom": [[2.899, 2.316, 12.316], [1.394, 6.51, 7.585], [8.62, 4.161, 5.328], [9.898, 7.519, 11.427], [8.257, 10.079, 8.868], [5.277, 7.773, 5.8], [3.845, 8.242, 6.368], [9.301, 0.424, 6.766], [4.973, 7.724, 10.671], [4.896, 7.31, 9.078], [1.675, 0.043, 8.953], [8.517, 4.153, 8.456], [9.757, 8.275, 7.499], [2.667, 0.768, 7.916], [7.957, 1.035, 9.709], [7.824, 5.2, 11.421], [6.221, 5.425, 11.453], [6.628, 7.547, 6.654], [4.44, 5.77, 9.474], [3.43, 1.264, 11.217], [4.114, 2.233, 10.093], [8.697, 1.12, 15.358], [4.367, 3.67, 6.37], [5.532, 0.394, 13.193], [8.724, 1.129, 11.03], [0.567, 6.928, 12.451], [0.706, 5.664, 13.529], [9.362, 8.951, 12.063], [2.022, 5.938, 6.203], [6.277, 7.185, 8.22], [6.808, 9.89, 12.847], [3.202, 4.806, 6.236], [3.911, 0.792, 6.906], [8.727, 9.536, 7.417], [8.226, 4.313, 12.681], [3.847, 7.892, 7.972], [8.364, 9.579, 13.234], [3.892, 2.138, 5.948], [4.679, 3.568, 7.96], [0.535, 7.675, 8.306], [0.061, 2.708, 6.497], [8.56, 6.633, 11.501], [7.195, 4.681, 5.998], [7.486, 8.92, 6.586], [1.434, 8.998, 8.55], [0.747, 5.16, 5.486], [8.457, 8.542, 14.532], [3.81, 9.864, 6.125], [10.493, 7.408, 9.878], [6.668, 2.018, 9.516], [7.197, 1.113, 16.041], [5.108, 7.56, 14.416], [7.202, 4.192, 7.536], [10.064, 4.243, 6.147], [9.996, 5.769, 14.57], [4.797, 6.05, 11.051], [5.148, 2.332, 8.888], [7.341, 6.294, 5.937], [0.371, 0.977, 8.752], [5.171, 6.103, 15.144], [2.299, 0.312, 10.449], [2.702, 7.331, 5.613], [9.688, 4.899, 7.599], [8.979, 2.593, 8.572], [5.714, 4.137, 5.52], [3.654, 5.612, 12.063], [9.216, 6.847, 16.919], [8.28, 4.625, 9.948], [9.943, 1.676, 7.621], [4.694, 10.394, 14.516], [5.21, 1.019, 7.902], [4.533, 0.27, 11.876], [9.927, 0.737, 23.672], [8.495, 4.215, 17.669], [9.705, 9.522, 20.064], [1.178, 3.13, 21.656], [2.93, 4.547, 22.138], [1.178, 1.884, 23.244], [8.184, 7.129, 23.247], [3.049, 4.063, 13.282], [6.43, 4.548, 22.137], [7.975, 3.176, 19.305], [6.515, 7.189, 19.342], [8.347, 7.961, 19.636], [2.087, 5.704, 14.462], [4.273, 8.868, 15.842], [9.976, 3.969, 19.838], [8.189, 8.378, 21.665], [6.112, 2.166, 18.622], [1.18, 5.658, 21.857], [9.931, 9.793, 22.15], [1.181, 8.379, 21.664], [1.447, 3.032, 19.562], [9.166, 2.66, 15.179], [9.934, 8.426, 23.627], [2.929, 8.427, 23.62], [8.179, 1.882, 23.242], [2.927, 3.18, 23.612], [6.181, 9.819, 19.75], [4.876, 8.322, 19.541], [9.928, 3.178, 23.618], [4.678, 0.409, 21.853], [6.17, 9.016, 16.717], [0.961, 9.257, 17.74], [4.122, 6.364, 16.368], [3.138, 9.468, 20.114], [7.663, 7.85, 16.195], [2.706, 4.877, 16.531], [4.681, 5.662, 21.849], [3.848, 8.571, 17.86], [6.427, 3.179, 23.608], [1.211, 3.929, 17.74], [2.927, 9.796, 22.146], [6.612, 0.294, 17.91], [2.934, 5.985, 23.666], [6.419, 4.284, 20.019], [8.181, 0.405, 21.858], [9.764, 6.625, 19.566], [0.824, 1.297, 18.788], [4.558, 0.511, 17.101], [2.929, 0.739, 23.668], [1.358, 6.316, 17.234], [1.177, 0.407, 21.859], [4.676, 3.135, 21.654], [6.429, 9.796, 22.146], [8.371, 1.265, 18.714], [6.431, 5.985, 23.665], [4.162, 3.825, 17.446], [8.185, 3.13, 21.656], [8.182, 5.658, 21.854], [9.932, 10.482, 18.304], [4.629, 3.379, 19.374], [4.678, 1.885, 23.238], [4.682, 7.131, 23.244], [9.93, 5.983, 23.67], [9.931, 4.545, 22.142], [8.274, 9.127, 17.907], [1.181, 7.13, 23.248], [2.836, 3.176, 15.172], [6.432, 8.427, 23.618], [3.214, 1.945, 19.47], [4.68, 8.384, 21.662], [6.427, 0.738, 23.666], [10.121, 5.35, 18.09], [6.759, 6.046, 15.652], [9.927, 2.547, 12.25], [0.659, 7.984, 16.052], [0.812, 2.52, 15.373], [3.095, 8.009, 13.038], [2.919, 4.464, 20.005], [9.759, 0.316, 16.268], [1.014, 4.259, 12.767], [2.734, 0.072, 18.377], [8.897, 0.491, 13.845], [4.884, 2.081, 15.609], [2.403, 8.768, 15.154], [8.276, 4.558, 14.834], [1.537, 7.629, 19.518], [5.798, 1.931, 13.613], [4.827, 4.689, 14.424]]}, "structure_after_r2SCAN": {"cell_angstrom": [10.5, 10.5, 29.0], "elements": "O O O Si O O Si O O Si Si Si O O Si Si O Si O Si O Si Si Si O O Si O Si O O O Si Si O O Si O O Si O O Si O O O O O O O O O O Si O Si Si O O Si O O O O O O O O Si O O O O O O O Hf Hf Hf Hf Hf Hf O Hf O Hf O O O O Hf O Hf O O O Hf O O Hf O O O O O O Hf Hf O O O O Hf Hf O O O O O O O O O O Hf O O O O O Hf Hf Hf Hf O Hf O Hf O O O O O Hf O Ag Dy Ag Ag O O O Dy O Dy O Dy Ag O O", "tags": "1001000010000011101111011111001000101000010000101111001100011000011101012112222121111112122211222211221111112121212121112122212122112222121212211111111111111111", "positions_angstrom": [[2.943, 2.021, 12.319], [1.394, 6.51, 7.585], [8.62, 4.161, 5.328], [9.97, 7.387, 11.335], [8.257, 10.079, 8.868], [5.277, 7.773, 5.8], [3.845, 8.242, 6.368], [9.301, 0.424, 6.766], [4.908, 7.676, 10.676], [4.896, 7.31, 9.078], [1.675, 0.043, 8.953], [8.517, 4.153, 8.456], [9.757, 8.275, 7.499], [2.667, 0.768, 7.916], [7.937, 1.026, 9.704], [7.84, 5.119, 11.447], [6.252, 5.418, 11.41], [6.628, 7.547, 6.654], [4.511, 5.743, 9.392], [3.498, 1.122, 11.129], [4.074, 2.222, 10.057], [8.773, 0.918, 15.05], [4.367, 3.67, 6.37], [5.634, 0.176, 12.907], [8.737, 1.124, 10.994], [0.691, 6.822, 12.3], [0.819, 5.496, 13.297], [9.488, 8.869, 11.806], [2.022, 5.938, 6.203], [6.277, 7.185, 8.22], [6.893, 9.661, 12.546], [3.202, 4.806, 6.236], [3.911, 0.792, 6.906], [8.727, 9.536, 7.417], [8.197, 4.202, 12.681], [3.847, 7.892, 7.972], [8.447, 9.414, 12.964], [3.892, 2.138, 5.948], [4.679, 3.568, 7.96], [0.535, 7.675, 8.306], [0.061, 2.708, 6.497], [8.639, 6.522, 11.528], [7.195, 4.681, 5.998], [7.486, 8.92, 6.586], [1.434, 8.998, 8.55], [0.747, 5.16, 5.486], [8.581, 8.343, 14.223], [3.81, 9.864, 6.125], [10.514, 7.257, 9.796], [6.659, 2.022, 9.513], [7.27, 0.863, 15.698], [5.124, 7.3, 13.982], [7.202, 4.192, 7.536], [10.064, 4.243, 6.147], [10.14, 5.632, 14.357], [4.817, 5.973, 10.987], [5.148, 2.332, 8.888], [7.341, 6.294, 5.937], [0.371, 0.977, 8.752], [5.222, 5.883, 14.776], [2.315, 0.215, 10.424], [2.702, 7.331, 5.613], [9.688, 4.899, 7.599], [8.979, 2.593, 8.572], [5.714, 4.137, 5.52], [3.629, 5.432, 11.872], [9.19, 6.5, 16.589], [8.278, 4.592, 9.948], [9.943, 1.676, 7.621], [4.745, 10.151, 14.167], [5.21, 1.019, 7.902], [4.682, 0.108, 11.549], [9.988, 0.406, 23.246], [8.589, 3.927, 17.255], [9.759, 9.213, 19.647], [1.239, 2.799, 21.23], [2.992, 4.216, 21.711], [1.239, 1.553, 22.818], [8.245, 6.798, 22.821], [3.109, 3.858, 13.075], [6.491, 4.217, 21.71], [8.049, 2.88, 18.902], [6.575, 6.912, 18.866], [8.398, 7.672, 19.217], [2.184, 5.482, 14.234], [4.307, 8.586, 15.453], [10.031, 3.678, 19.435], [8.25, 8.047, 21.238], [6.174, 1.925, 18.114], [1.241, 5.326, 21.43], [9.992, 9.462, 21.724], [1.242, 8.048, 21.238], [1.523, 2.734, 19.154], [9.269, 2.447, 14.898], [9.995, 8.094, 23.2], [2.99, 8.096, 23.194], [8.24, 1.551, 22.816], [2.989, 2.849, 23.186], [6.238, 9.51, 19.337], [4.92, 8.011, 19.128], [9.99, 2.847, 23.191], [4.74, 0.078, 21.427], [6.208, 8.766, 16.309], [0.988, 8.973, 17.352], [4.189, 6.19, 16.002], [3.206, 9.188, 19.692], [7.72, 7.633, 15.849], [2.786, 4.681, 16.242], [4.742, 5.33, 21.423], [3.897, 8.308, 17.46], [6.488, 2.848, 23.182], [1.284, 3.683, 17.362], [2.988, 9.464, 21.72], [6.648, 0.01, 17.534], [2.995, 5.654, 23.239], [6.494, 3.977, 19.601], [8.242, 0.074, 21.432], [9.805, 6.338, 19.233], [0.882, 1.027, 18.372], [4.613, 0.24, 16.722], [2.99, 0.408, 23.242], [1.399, 6.108, 16.929], [1.238, 0.076, 21.433], [4.738, 2.804, 21.227], [6.49, 9.465, 21.719], [8.409, 0.97, 18.362], [6.492, 5.654, 23.238], [4.298, 3.644, 17.073], [8.246, 2.799, 21.23], [8.243, 5.327, 21.427], [9.993, 10.213, 17.93], [4.707, 3.09, 18.971], [4.739, 1.554, 22.812], [4.743, 6.8, 22.817], [9.991, 5.652, 23.243], [9.992, 4.214, 21.715], [8.34, 8.862, 17.483], [1.242, 6.799, 22.822], [2.912, 2.963, 14.939], [6.493, 8.096, 23.191], [3.281, 1.662, 19.019], [4.741, 8.052, 21.235], [6.488, 0.407, 23.24], [10.204, 5.092, 17.772], [6.786, 5.851, 15.309], [9.989, 2.486, 12.156], [0.673, 7.729, 15.668], [0.918, 2.194, 15.05], [3.089, 7.989, 12.656], [2.992, 4.173, 19.574], [9.846, 0.082, 15.911], [1.075, 4.115, 12.495], [2.781, -0.224, 17.954], [8.951, 0.328, 13.54], [5.0, 1.878, 15.333], [2.424, 8.56, 14.802], [8.456, 4.421, 14.862], [1.668, 7.295, 19.107], [5.9, 1.704, 13.332], [4.872, 4.442, 14.12]]}, "notes_on_the_results": {"known_limit": "Where our DFT code holds a lanthanide's 4f shell in the core, it uses pslibrary's PAW files with an added f projector. That projector was set by agreement with VASP, so a repeat in VASP isn't wholly independent. "}, "run_times": ["melt and quench of 2 cells with the learned potential PET-MAD, 64 runs (160 atoms): 2,062 to 4,887 s each on 4 vCPUs (AMD EPYC, Intel Xeon).", "r²SCAN relaxation in our DFT code, 120 runs (160 atoms): 135 to 909 s each on 16 vCPUs (AMD EPYC, Intel Xeon).", "HSE06 single point in our DFT code, 3 runs (160 atoms): 547 to 818 s each on 16 vCPUs (AMD EPYC)."]}